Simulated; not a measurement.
{"formula": "Si3N4", "space_group": "P6_3/m", "property": "point defect", "of": {"defect": "Ga on Si's site"}, "method": {"name": "DD-RSH-CAM supercell at one k-point, with the atoms relaxed from where r²SCAN left them after a search in PBEsol, and corrected for its size, with r²SCAN's changes of energy in a larger supercell of 168 atoms", "program": "VASP 6.6.1, with our DFT code for the band gap and the permittivities, and pydefect 0.10.1 for the correction", "known_error": "Four deep acceptors' levels were 0.4 to 1.2 eV deeper than measured; those tests had no larger supercell and no relaxation in the hybrid. This method failed a later check on impurities of many sorts, though it would have passed without the cases in Ge. It missed 6 of 24 measured levels, and we allowed at most a fifth. With each missed one put at a band edge, it was off by 19% of the gap on average, and a guess of mid-gap by 28%. That leaves out 82 more, which it hadn't settled or hadn't been run for. Of the 17 in hosts other than Ge it missed 3, and was off by 14%, against that guess's 25%."}, "notes": ["No charge more negative than −1 was calculated, so any level at which this Ga takes electrons into its own s shell is missing. This Ga has no valence electron left to give once the defect's charge is −1, so at +1 the further holes are on the host's atoms. Only the nearest neighbours are listed, so longer bonds may be left out.", "The remaining notes are on the crystal's structure and ground state.", "The gap in r²SCAN is typically 20 to 30% too narrow, by our tests."], "caution": "Some of these results are doubtful; see the notes after them.", "values": {"host_band_gap_eV": 6.92, "stable_charges": [0, -1], "further_charges_may_be_stable": true, "transition_levels": [{"charges": "0/-1", "above_valence_band_eV": 1.46, "below_conduction_band_eV": 5.46}], "capture_of_a_carrier": {"charge_before": 0, "captures": "electron", "zero_phonon_line_eV": 5.46, "relaxation_energy_eV": 1.03, "mean_phonon_energy_meV": 85, "huang_rhys_factor": 12.1, "classical_barrier_to_nonradiative_capture_eV": 4.79, "emission_peak_if_radiative_eV": 4.43, "emission_width_at_300_K_eV": 0.72}}, "structure": {"cell": {"a": 7.606, "c": 2.906}, "sites": [["Si", "6h", 0.1755, 0.4061, 0.25], ["N", "2c", "1/3", "2/3", 0.25], ["N", "6h", 0.3303, 0.2991, 0.25]], "relaxed_in": "r²SCAN", "starting_structure": "a measured one from the Crystallography Open Database"}, "ground_state": {"method": "r²SCAN", "program": "our DFT code", "energy_above_hull_meV_per_atom": 0, "magnetic_order": "none"}, "notes_on_the_results": {"notes": ["Charges from +1 to −1 were calculated, in a supercell of 84 atoms whose images lie 9.6 Å apart. There, at one mean-value k-point, away from Γ, VASP relaxed 13 defect structures with PBEsol, and then, with r²SCAN, the best at each charge that the defect held. A relaxation stops, often at its first step in the second functional, once it is predicted to gain under 4 meV more in the first or 8 meV in the second, and that gain is counted. One that runs out of steps may have up to 50 meV left. The size correction (after Kumagai and Oba) uses a static permittivity of 7.7.", "VASP then relaxed the perfect cell and three of the defect's structures in DD-RSH-CAM, on the same lattice. The perfect cell's atoms moved by up to 0.01 Å, which gained 0.00 eV, and the defect's structures were given the same moves beforehand. The valence-band top is the perfect cell's highest level, moved by r²SCAN's step from its k-point to the true top. The gap of 6.92 eV is DD-RSH-CAM's by our DFT code on r²SCAN's structure, plus the 0.01 eV by which relaxing widened it at the cell's k-point. DD-RSH-CAM's share of exact exchange falls from 100% at short range to 25% at long range, which is the inverse of the crystal's electronic permittivity, and is half way between at 0.3 Å.", "A charge of +1 isn't counted, since its last carriers may belong to the host, and stay near the defect only in so small a cell. But it may be a real state of the defect.", "With r²SCAN, VASP also relaxed the states that are stable or nearly so in a larger supercell, of 168 atoms whose images lie 13.2 Å apart, and corrected them likewise. That changed their energies by −0.01 eV at 0 and −0.01 eV at −1. DD-RSH-CAM wasn't run in that cell, and its energies at those charges are given the same changes.", "As the Fermi level rises through the gap, the defect's charge seems to go from +1 to 0, then −1. (+1/0) isn't settled, and came out 0.35 eV above the valence-band top and 6.57 eV below the conduction-band bottom. (0/−1) lies 1.46 eV above the valence-band top and 5.46 eV below the conduction-band bottom.", "Counting from the valence-band top, the study from r²SCAN's energies, in HSE06's gap of 5.8 eV, has (0/−1) at 0.90 eV. That puts (0/−1) 4.87 eV below HSE06's conduction-band bottom.", "At a charge of −1, it has 4 N at 1.88 Å, where Si had 4 N at 1.73 Å. At a charge of 0, with one unpaired electron and 70% of the atoms' spin on one N, it has 4 N at 1.85 to 1.97 Å, where Si had 4 N at 1.73 Å. At a charge of +1, it has 4 N at 1.84 to 2.08 Å, where Si had 4 N at 1.73 Å, and 2 N atoms have moved 0.6 to 0.7 Å off their sites, and two N have formed a bond of 1.58 Å.", "The defect's own relaxation in DD-RSH-CAM gained 1.25 eV at +1, 0.06 eV at 0 and 0.01 eV at −1.", "At a charge of 0 the defect can capture an electron from the conduction-band bottom, which frees 5.46 eV. The atoms then move, by 1.4 amu^½ Å in mass-weighted distance, and give 1.03 eV to phonons, so the emission peaks at 4.43 eV. Of that relaxation, 0.23 eV is the correction for the cell's size, mostly for the ions' polarisation beyond it. The motion and its forces are only those within the cell. By the forces that set off that motion, the phonons' mean energy is 85 meV, and so the Huang–Rhys factor is 12. That makes the band 0.69 eV wide at half its height in the cold, and 0.72 eV at 300 K. The two states' parabolas cross 4.8 eV up, which is the classical barrier to capture without light. Any error in DD-RSH-CAM's gap passes into these energies. Stiff modes rule the phonons' mean energy, so the Huang–Rhys factor is a lower bound. This hybrid's light wasn't checked against measurement.", "The functionals r²SCAN, HSE06 and DD-RSH-CAM agree that this defect can turn negative (an acceptor level), and that it is stable at a charge of 0 and −1. A level counts here however deep it is, and needn't dope the crystal. Further charges may be stable in each. The one level that can be compared is (0/−1): r²SCAN, HSE06 and DD-RSH-CAM put it 16%, 12% and 21% of the way up their gaps, and differ by 9% of the gap. These results aren't independent: each hybrid starts from r²SCAN's structures and spins and tries no other charge, and r²SCAN takes HSE06's band edges.", "Across a series of dopants on Si's site in this crystal, r²SCAN, HSE06 and DD-RSH-CAM mostly agree on the trend of the levels that all three give as values. Among 17 dopants, 121 pairs of those levels have the same charges and lie at least 5% of the gap apart in some functional, and all three put 120 of these pairs in the same order. That leaves out any level that one of them doesn't settle, on which they may agree less. On whether a dopant can turn positive, negative, both or neither anywhere in the gap, they agree for 11 of the 12 whose stable charges all three give."]}, "run_times": {"this_property": ["Our DFT code, r²SCAN DFPT permittivity and Born charges with their ground state (14 atoms, 72 k-points, further k-points of its own for the field's response): 6 s on 16 vCPUs (Intel Xeon).", "Our DFT code, RPA@r²SCAN dielectric matrix at one q-point with its ground state (14 atoms, 3 k-points, 1,307 empty bands, 150 eV screening cutoff): 10 s on 16 vCPUs (AMD EPYC).", "Our DFT code, DD-RSH-CAM single point (14 atoms, 63 k-points): 14 s on 16 vCPUs (AMD EPYC).", "Our DFT code, DD-RSH-CAM's screened stand-in single point with band energies (14 atoms, 63 k-points, bands at 6 k-points): 41 s on 16 vCPUs (AMD EPYC).", "Our DFT code, r²SCAN single point (14 atoms, 72 k-points): 5 s on 4 vCPUs (AMD EPYC).", "Our DFT code, HSE06 single point with band energies (14 atoms, 63 k-points, bands at 6 k-points): 34 s on 16 vCPUs (AMD EPYC).", "Our DFT code, r²SCAN single point with band energies (14 atoms, 160 k-points, bands at 4 k-points): 6 s on 4 vCPUs (AMD EPYC).", "Our DFT code, r²SCAN DFPT Γ-point phonons, permittivity and Born charges with their ground state (14 atoms, 72 k-points, further k-points of its own for the field's response): 18 s on 16 vCPUs (AMD EPYC).", "pydefect, finite-size charge corrections, 18 runs: 2 to 3 s each on 4 vCPUs (AMD EPYC), summing to 51 s.", "Its runs, timed or not, include those on the perfect crystal, and the semilocal search for the defect's structures."]}}